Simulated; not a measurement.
{"material": "amorphous Sc₀.₉Si₀.₁O₁.₅₅ on Si₃Ge", "family": "amorphous insulators on silicon, germanium and other cubic channels", "design": {"channel": "Si3Ge", "host": "Sc", "guest": "Si", "share": 0.1, "nitrogen": 0}, "what": "one periodic stack of amorphous Sc₀.₉Si₀.₁O₁.₅₅ and Si₃Ge(001), with two interfaces", "formula": "Sc44Ge24O92Si69", "method": "A stack is periodic, with two abrupt interfaces on Si₃Ge(001), and has no native oxide, interlayer, hydrogen or fixed charge. The insulator has just enough extra anions to take the electrons of the faces' cut bonds. The channel is an unstrained, ordered cell of eight atoms, and not a random alloy. The insulator was melted and quenched between the faces by the learned potential PET-MAD, with every mass set to 25 u, under restraints that keep the channel whole, its back bonds free of anions, the anions apart and the film unpolarised. Then r²SCAN relaxed it for up to about eight steps at one k-point, with the channel's inner planes held, and lined up the two sides by the potentials at their atoms. The insulator's edges are medians over 6 cells of the glass alone, which PET-MAD quenched and r²SCAN relaxed. They are from PBE0 with 1/ε∞ of exact exchange, in one snapshot of PET-MAD's zero-point and 300 K vibrations. The channel's edges are HSE06's at r²SCAN's lattice, with the valence edge raised as spin–orbit coupling raises r²SCAN's. The code is our DFT code, but for the channel's lattice and spin–orbit shift and the glass's ε∞, which are VASP's.", "check_against_measurements": {"summary": "This method failed its check, against internal photoemission from one group on 12 channels and photoemission from seven groups on silicon. Between channels, a change in the insulator's conduction edge over the channel's valence edge was 0.68 eV off (root mean square), where 0.5 was allowed and predicting no change gives 0.70. A change of insulator was 0.69 eV off for electrons, against 0.64, and 0.87 for holes, against 0.92. Without silica, both were about twice as far off as predicting no change. Against internal photoemission, the conduction edges of insulators other than silica lay 0.5 eV too low on silicon, on average, and 0.5 eV too high on germanium. Barriers for holes were 0.7 eV too high on average, and Al₂O₃'s and HfO₂'s on silicon 0.9 to 2.3 eV too high. Nine of the alloy channels weren't compared, SiGe among them. The channel's gap, which the barrier for electrons subtracts, is unchecked, as are the density, the permittivity and the bonds.", "properties": {}}, "caveats": ["The potential feels no long-range field, and it sets where the ions near the interface end up, and so the interface's dipole. Melting eight pairs again in r²SCAN moved their mean barriers by up to 0.7 eV, and the standard errors leave that out.", "A stack has a gap if r²SCAN gives it over 0.3 eV at its one k-point. The others are averaged in, and the mean is unsound if they are the majority.", "By our own rule, a cell is partly crystallised if its cations' strongest Bragg peak is over half a perfect crystal's. Glassy ones have 0.15 to 0.4 of it, and some lie between.", "The hybrid's gaps of these glasses can miss those of real films by about 2 eV either way. Silica's is 9.9 eV against a measured 8.9 (Afanas'ev and Stesmans, 2000)."], "against_photoemission": "This very pair wasn't compared. In the check's Sc₂O₃ on Si, the insulator's conduction edge over the channel's valence edge is 0.33 eV below one group's measured value, and the barrier for holes is 0.51 eV above what follows from that group's gap of the insulator. This design may miss by another amount.", "this_stack": {"electron_barrier_ev": 2.046, "hole_barrier_ev": 3.204, "r2scan_gap_at_one_k_point_ev": 1.087}, "mean_of_all_stacks": {"electron_barrier_ev": 2.053, "hole_barrier_ev": 3.197, "percent_with_a_gap": 100.0}, "partly_crystallised": false, "strongest_bragg_peak_of_the_cations": 0.332, "mean_atom_of_the_channel_faces": {"bonds_to_insulator_anions": 2.0, "bonds_to_insulator_cations": 0.0, "bonds_along_the_face": 0.0, "share_with_under_four_bonds": 0.0}, "largest_force_left_ev_angstrom": 0.11, "quench_ps": 13.8, "structure_from_learned_potential": {"lattice_angstrom": [[10.99, 0.0, 0.0], [0.0, 10.99, 0.0], [0.0, 0.0, 30.804]], "sites_fractional": [["Si", 0.0307, 0.0377, 0.4538], ["Si", 0.2539, 0.2306, 0.4446], ["Si", 0.0358, 0.49, 0.4522], ["Si", 0.2174, 0.7177, 0.452], ["Si", 0.5229, 0.0241, 0.4394], ["Si", 0.734, 0.2317, 0.4465], ["Si", 0.5387, 0.5204, 0.454], ["Si", 0.7477, 0.7277, 0.4478], ["Ge", 0.1405, 0.3711, 0.4008], ["Si", 0.3812, 0.1252, 0.3969], ["Ge", 0.1172, 0.8709, 0.4087], ["Si", 0.3795, 0.6234, 0.4104], ["Ge", 0.6246, 0.3748, 0.4038], ["Si", 0.8842, 0.1291, 0.4049], ["Ge", 0.6368, 0.8713, 0.4034], ["Si", 0.8886, 0.6117, 0.4069], ["Si", 0.0021, 0.2531, 0.3577], ["Ge", 0.2466, 0.9939, 0.358], ["Si", 0.9975, 0.7472, 0.3596], ["Ge", 0.2604, 0.5062, 0.3579], ["Si", 0.502, 0.2547, 0.3558], ["Ge", 0.7581, 0.0036, 0.3578], ["Si", 0.4984, 0.7489, 0.3602], ["Ge", 0.7549, 0.5006, 0.3585], ["Si", 0.1236, 0.1264, 0.3122], ["Si", 0.3764, 0.3736, 0.3122], ["Si", 0.1236, 0.6264, 0.3122], ["Si", 0.3764, 0.8736, 0.3122], ["Si", 0.6236, 0.1264, 0.3122], ["Si", 0.8764, 0.3736, 0.3122], ["Si", 0.6236, 0.6264, 0.3122], ["Si", 0.8764, 0.8736, 0.3122], ["Si", 0.9986, 0.0014, 0.2686], ["Si", 0.2514, 0.2486, 0.2686], ["Si", 0.9986, 0.5014, 0.2686], ["Si", 0.2514, 0.7486, 0.2686], ["Si", 0.4986, 0.0014, 0.2686], ["Si", 0.7514, 0.2486, 0.2686], ["Si", 0.4986, 0.5014, 0.2686], ["Si", 0.7514, 0.7486, 0.2686], ["Ge", 0.1236, 0.3736, 0.224], ["Si", 0.3764, 0.1264, 0.224], ["Ge", 0.1236, 0.8736, 0.224], ["Si", 0.3764, 0.6264, 0.224], ["Ge", 0.6236, 0.3736, 0.224], ["Si", 0.8764, 0.1264, 0.224], ["Ge", 0.6236, 0.8736, 0.224], ["Si", 0.8764, 0.6264, 0.224], ["Si", 0.9986, 0.2486, 0.1784], ["Ge", 0.2514, 0.0014, 0.1784], ["Si", 0.9986, 0.7486, 0.1784], ["Ge", 0.2514, 0.5014, 0.1784], ["Si", 0.4986, 0.2486, 0.1784], ["Ge", 0.7514, 0.0014, 0.1784], ["Si", 0.4986, 0.7486, 0.1784], ["Ge", 0.7514, 0.5014, 0.1784], ["Si", 0.1236, 0.1264, 0.1338], ["Si", 0.3764, 0.3736, 0.1338], ["Si", 0.1236, 0.6264, 0.1338], ["Si", 0.3764, 0.8736, 0.1338], ["Si", 0.6236, 0.1264, 0.1338], ["Si", 0.8764, 0.3736, 0.1338], ["Si", 0.6236, 0.6264, 0.1338], ["Si", 0.8764, 0.8736, 0.1338], ["Si", 0.9977, 0.002, 0.0876], ["Si", 0.2514, 0.2482, 0.0885], ["Si", 0.9958, 0.5074, 0.0916], ["Si", 0.2496, 0.7531, 0.0905], ["Si", 0.4961, 0.0015, 0.089], ["Si", 0.7583, 0.2427, 0.0901], ["Si", 0.5, 0.5013, 0.0902], ["Si", 0.7505, 0.7503, 0.0875], ["Ge", 0.112, 0.3736, 0.0492], ["Si", 0.3821, 0.1315, 0.0418], ["Ge", 0.1271, 0.8781, 0.0431], ["Si", 0.3765, 0.631, 0.0479], ["Ge", 0.6354, 0.3764, 0.0491], ["Si", 0.8772, 0.1229, 0.0399], ["Ge", 0.6095, 0.8653, 0.0431], ["Si", 0.8896, 0.6367, 0.0431], ["Si", 0.9788, 0.2794, 0.9993], ["Ge", 0.2691, 0.9891, 0.9945], ["Si", 0.0371, 0.7351, 0.9946], ["Ge", 0.2384, 0.5092, 0.0076], ["Si", 0.5402, 0.2344, 0.0038], ["Ge", 0.7291, 0.9966, 0.9968], ["Si", 0.4652, 0.7589, 0.9948], ["Ge", 0.7738, 0.4929, 0.0024], ["Sc", 0.1748, 0.6634, 0.5479], ["O", 0.7225, 0.6487, 0.7053], ["O", 0.2075, 0.1688, 0.8623], ["O", 0.3616, 0.4192, 0.5916], ["O", 0.354, 0.0399, 0.8126], ["O", 0.8247, 0.7166, 0.8742], ["O", 0.0748, 0.0319, 0.7367], ["O", 0.1419, 0.6313, 0.9797], ["Sc", 0.2481, 0.1859, 0.7982], ["O", 0.8951, 0.2378, 0.852], ["Sc", 0.3995, 0.7402, 0.7598], ["Si", 0.0081, 0.1614, 0.7348], ["O", 0.6981, 0.2629, 0.646], ["Si", 0.4405, 0.5173, 0.7038], ["O", 0.6118, 0.2637, 0.5648], ["Sc", 0.4432, 0.4691, 0.9221], ["O", 0.8771, 0.1656, 0.7633], ["O", 0.5711, 0.7842, 0.6421], ["O", 0.3105, 0.6608, 0.6016], ["O", 0.2431, 0.8475, 0.7589], ["O", 0.0727, 0.6984, 0.8658], ["O", 0.3204, 0.3522, 0.7965], ["Sc", 0.6383, 0.9299, 0.6868], ["Sc", 0.625, 0.8862, 0.5843], ["O", 0.6047, 0.8053, 0.8818], ["Sc", 0.7105, 0.4134, 0.5402], ["O", 0.8721, 0.372, 0.9843], ["Si", 0.0494, 0.762, 0.6515], ["O", 0.5462, 0.5579, 0.8618], ["O", 0.5614, 0.4808, 0.6757], ["Sc", 0.1583, 0.813, 0.8212], ["O", 0.4914, 0.8842, 0.7305], ["Sc", 0.4533, 0.584, 0.5572], ["O", 0.3608, 0.8564, 0.9791], ["O", 0.0033, 0.879, 0.6265], ["O", 0.3183, 0.2814, 0.4879], ["O", 0.6094, 0.5083, 0.59], ["O", 0.9895, 0.7623, 0.5451], ["O", 0.6406, 0.0951, 0.7251], ["O", 0.4213, 0.2116, 0.6412], ["Sc", 0.9751, 0.2351, 0.5278], ["O", 0.4768, 0.0427, 0.896], ["O", 0.2384, 0.6281, 0.7855], ["O", 0.0664, 0.2462, 0.9601], ["O", 0.1282, 0.2491, 0.5645], ["O", 0.95, 0.1937, 0.6865], ["O", 0.8449, 0.535, 0.6371], ["O", 0.4905, 0.5215, 0.7543], ["Sc", 0.9397, 0.6241, 0.8285], ["O", 0.6217, 0.1304, 0.4595], ["Sc", 0.0981, 0.139, 0.9116], ["Sc", 0.3075, 0.2445, 0.6872], ["O", 0.7841, 0.5966, 0.7894], ["O", 0.7952, 0.9136, 0.7176], ["O", 0.6361, 0.6324, 0.4538], ["Sc", 0.6713, 0.7035, 0.828], ["O", 0.2903, 0.8212, 0.8738], ["O", 0.4569, 0.0227, 0.5701], ["Sc", 0.5004, 0.4182, 0.8198], ["O", 0.2475, 0.7847, 0.4983], ["Sc", 0.0447, 0.2175, 0.6252], ["Sc", 0.2248, 0.97, 0.7075], ["Sc", 0.6847, 0.503, 0.7429], ["O", 0.7926, 0.7702, 0.4959], ["O", 0.5147, 0.3155, 0.9606], ["Si", 0.8474, 0.714, 0.5416], ["Sc", 0.3851, 0.7758, 0.6462], ["Sc", 0.4427, 0.7128, 0.8741], ["O", 0.8692, 0.33, 0.572], ["O", 0.8428, 0.5644, 0.5408], ["O", 0.0773, 0.6424, 0.6219], ["O", 0.6869, 0.0051, 0.6314], ["O", 0.9844, 0.038, 0.5042], ["Sc", 0.4805, 0.0399, 0.7627], ["Sc", 0.0295, 0.9453, 0.5666], ["Sc", 0.7651, 0.2211, 0.7018], ["Sc", 0.7544, 0.1449, 0.5964], ["O", 0.7562, 0.8965, 0.9517], ["O", 0.47, 0.3337, 0.8768], ["Sc", 0.6292, 0.9793, 0.8651], ["O", 0.8268, 0.3934, 0.7258], ["O", 0.4575, 0.9909, 0.4853], ["Sc", 0.8566, 0.3369, 0.7989], ["Sc", 0.8347, 0.7524, 0.7418], ["O", 0.0888, 0.9427, 0.8585], ["Sc", 0.706, 0.7278, 0.9294], ["O", 0.6206, 0.1215, 0.9815], ["O", 0.9317, 0.0631, 0.9131], ["O", 0.1297, 0.496, 0.5667], ["O", 0.1449, 0.1343, 0.4582], ["O", 0.9703, 0.7064, 0.6934], ["O", 0.0209, 0.3932, 0.4917], ["Sc", 0.5453, 0.2023, 0.9107], ["Sc", 0.2223, 0.506, 0.6273], ["O", 0.1778, 0.795, 0.6781], ["Sc", 0.1659, 0.4546, 0.7805], ["O", 0.0599, 0.3996, 0.6429], ["O", 0.4917, 0.7462, 0.8121], ["O", 0.2234, 0.031, 0.9409], ["O", 0.9971, 0.4573, 0.8122], ["Sc", 0.6871, 0.6229, 0.6384], ["O", 0.9387, 0.1052, 0.5872], ["O", 0.3869, 0.6551, 0.6969], ["O", 0.1003, 0.5199, 0.7248], ["O", 0.3202, 0.5928, 0.8998], ["O", 0.7405, 0.832, 0.7926], ["O", 0.4859, 0.7742, 0.5538], ["Sc", 0.5582, 0.1197, 0.5275], ["Sc", 0.946, 0.8758, 0.8891], ["Sc", 0.2527, 0.3824, 0.5378], ["O", 0.6946, 0.0294, 0.5473], ["O", 0.1159, 0.6124, 0.4693], ["O", 0.2152, 0.9511, 0.5691], ["O", 0.7596, 0.7551, 0.5821], ["O", 0.549, 0.4772, 0.5049], ["O", 0.3293, 0.1233, 0.7339], ["O", 0.3513, 0.9496, 0.6558], ["Sc", 0.3665, 0.8953, 0.5314], ["O", 0.7058, 0.1404, 0.8934], ["Sc", 0.3081, 0.011, 0.8742], ["O", 0.1872, 0.1396, 0.6553], ["Sc", 0.1878, 0.7039, 0.9138], ["Si", 0.8432, 0.1195, 0.8754], ["Sc", 0.9553, 0.4867, 0.5889], ["Sc", 0.5397, 0.3445, 0.6211], ["Sc", 0.3197, 0.0685, 0.6106], ["O", 0.6094, 0.0495, 0.808], ["O", 0.004, 0.7437, 0.7826], ["O", 0.6694, 0.373, 0.7957], ["Sc", 0.1297, 0.6985, 0.7356], ["O", 0.8239, 0.9945, 0.8465], ["O", 0.1023, 0.2611, 0.7569], ["O", 0.3173, 0.4398, 0.9665], ["O", 0.7295, 0.5649, 0.9549], ["Sc", 0.7623, 0.0072, 0.7755], ["O", 0.7801, 0.2844, 0.4929], ["O", 0.0169, 0.7957, 0.9468], ["O", 0.3099, 0.5564, 0.5207], ["O", 0.3283, 0.4301, 0.6883], ["Sc", 0.9516, 0.4941, 0.6878], ["O", 0.5155, 0.6912, 0.9514]]}, "structure_after_r2scan": {"lattice_angstrom": [[10.99, 0.0, 0.0], [0.0, 10.99, 0.0], [0.0, 0.0, 30.804]], "sites_fractional": [["Si", 0.0246, 0.0368, 0.4518], ["Si", 0.2512, 0.2254, 0.444], ["Si", 0.0285, 0.4888, 0.4502], ["Si", 0.211, 0.7163, 0.4505], ["Si", 0.5192, 0.0201, 0.4383], ["Si", 0.7272, 0.2296, 0.4458], ["Si", 0.5308, 0.5196, 0.4521], ["Si", 0.7411, 0.7247, 0.4455], ["Ge", 0.1383, 0.3687, 0.4009], ["Si", 0.3797, 0.1232, 0.3962], ["Ge", 0.112, 0.8696, 0.4077], ["Si", 0.3742, 0.6232, 0.4099], ["Ge", 0.6195, 0.3734, 0.4033], ["Si", 0.8801, 0.1303, 0.4043], ["Ge", 0.6343, 0.8701, 0.4024], ["Si", 0.8837, 0.6095, 0.4061], ["Si", 0.0007, 0.2521, 0.3571], ["Ge", 0.2442, 0.9925, 0.3575], ["Si", 0.9948, 0.7448, 0.3587], ["Ge", 0.258, 0.5046, 0.3573], ["Si", 0.4999, 0.2524, 0.355], ["Ge", 0.7564, 0.0035, 0.3572], ["Si", 0.4961, 0.7475, 0.3595], ["Ge", 0.7516, 0.4989, 0.3577], ["Si", 0.1236, 0.1264, 0.3122], ["Si", 0.3764, 0.3736, 0.3122], ["Si", 0.1236, 0.6264, 0.3122], ["Si", 0.3764, 0.8736, 0.3122], ["Si", 0.6236, 0.1264, 0.3122], ["Si", 0.8764, 0.3736, 0.3122], ["Si", 0.6236, 0.6264, 0.3122], ["Si", 0.8764, 0.8736, 0.3122], ["Si", 0.9986, 0.0014, 0.2686], ["Si", 0.2514, 0.2486, 0.2686], ["Si", 0.9986, 0.5014, 0.2686], ["Si", 0.2514, 0.7486, 0.2686], ["Si", 0.4986, 0.0014, 0.2686], ["Si", 0.7514, 0.2486, 0.2686], ["Si", 0.4986, 0.5014, 0.2686], ["Si", 0.7514, 0.7486, 0.2686], ["Ge", 0.1236, 0.3736, 0.224], ["Si", 0.3764, 0.1264, 0.224], ["Ge", 0.1236, 0.8736, 0.224], ["Si", 0.3764, 0.6264, 0.224], ["Ge", 0.6236, 0.3736, 0.224], ["Si", 0.8764, 0.1264, 0.224], ["Ge", 0.6236, 0.8736, 0.224], ["Si", 0.8764, 0.6264, 0.224], ["Si", 0.9986, 0.2486, 0.1784], ["Ge", 0.2514, 0.0014, 0.1784], ["Si", 0.9986, 0.7486, 0.1784], ["Ge", 0.2514, 0.5014, 0.1784], ["Si", 0.4986, 0.2486, 0.1784], ["Ge", 0.7514, 0.0014, 0.1784], ["Si", 0.4986, 0.7486, 0.1784], ["Ge", 0.7514, 0.5014, 0.1784], ["Si", 0.1236, 0.1264, 0.1338], ["Si", 0.3764, 0.3736, 0.1338], ["Si", 0.1236, 0.6264, 0.1338], ["Si", 0.3764, 0.8736, 0.1338], ["Si", 0.6236, 0.1264, 0.1338], ["Si", 0.8764, 0.3736, 0.1338], ["Si", 0.6236, 0.6264, 0.1338], ["Si", 0.8764, 0.8736, 0.1338], ["Si", 0.9968, 0.0021, 0.0874], ["Si", 0.2509, 0.2478, 0.0886], ["Si", 0.9964, 0.5066, 0.0921], ["Si", 0.2488, 0.753, 0.0904], ["Si", 0.4968, 0.0003, 0.0881], ["Si", 0.7562, 0.244, 0.0898], ["Si", 0.4997, 0.5008, 0.0901], ["Si", 0.7497, 0.7507, 0.0874], ["Ge", 0.1112, 0.3729, 0.0493], ["Si", 0.38, 0.1301, 0.0411], ["Ge", 0.1248, 0.8768, 0.0426], ["Si", 0.3728, 0.6275, 0.0476], ["Ge", 0.6338, 0.3771, 0.0479], ["Si", 0.8743, 0.1226, 0.0393], ["Ge", 0.6091, 0.8629, 0.0411], ["Si", 0.8873, 0.6343, 0.0436], ["Si", 0.9769, 0.279, 0.0001], ["Ge", 0.2691, 0.9838, 0.9945], ["Si", 0.0311, 0.7338, 0.9951], ["Ge", 0.2323, 0.5091, 0.0068], ["Si", 0.5363, 0.2354, 0.0033], ["Ge", 0.7249, 0.9995, 0.9943], ["Si", 0.4609, 0.7539, 0.995], ["Ge", 0.775, 0.4918, 0.0017], ["Sc", 0.1595, 0.6623, 0.5457], ["O", 0.7039, 0.6484, 0.7049], ["O", 0.1926, 0.1632, 0.8624], ["O", 0.3441, 0.4189, 0.5897], ["O", 0.3344, 0.0359, 0.8121], ["O", 0.8129, 0.7191, 0.8741], ["O", 0.0549, 0.0283, 0.7333], ["O", 0.1362, 0.6319, 0.9791], ["Sc", 0.2291, 0.1809, 0.7983], ["O", 0.877, 0.2417, 0.8486], ["Sc", 0.3827, 0.7333, 0.7584], ["Si", 0.9896, 0.1587, 0.7324], ["O", 0.6778, 0.2605, 0.6458], ["Si", 0.4209, 0.5163, 0.702], ["O", 0.5951, 0.2634, 0.5641], ["Sc", 0.4303, 0.469, 0.9221], ["O", 0.8599, 0.1652, 0.7613], ["O", 0.5546, 0.7822, 0.6413], ["O", 0.2899, 0.6573, 0.5994], ["O", 0.2249, 0.8433, 0.7584], ["O", 0.0675, 0.6833, 0.8635], ["O", 0.3029, 0.3467, 0.7948], ["Sc", 0.6186, 0.9268, 0.6868], ["Sc", 0.6077, 0.8851, 0.5834], ["O", 0.5899, 0.802, 0.8815], ["Sc", 0.694, 0.4138, 0.5398], ["O", 0.8736, 0.3724, 0.9826], ["Si", 0.031, 0.7606, 0.6507], ["O", 0.5307, 0.5563, 0.8597], ["O", 0.5423, 0.4787, 0.6744], ["Sc", 0.1404, 0.8103, 0.8212], ["O", 0.471, 0.8812, 0.7295], ["Sc", 0.4343, 0.5803, 0.5562], ["O", 0.3605, 0.8531, 0.9774], ["O", 0.9862, 0.8768, 0.6248], ["O", 0.3104, 0.2738, 0.489], ["O", 0.5915, 0.5073, 0.5891], ["O", 0.9751, 0.76, 0.5438], ["O", 0.621, 0.0925, 0.7258], ["O", 0.4005, 0.2127, 0.6414], ["Sc", 0.9551, 0.2357, 0.5262], ["O", 0.4649, 0.0433, 0.8955], ["O", 0.2248, 0.6212, 0.782], ["O", 0.0671, 0.245, 0.9615], ["O", 0.1089, 0.2501, 0.5633], ["O", 0.9293, 0.1934, 0.6845], ["O", 0.8258, 0.5353, 0.6362], ["O", 0.4697, 0.5228, 0.7525], ["Sc", 0.9269, 0.6216, 0.8289], ["O", 0.6154, 0.1283, 0.4585], ["Sc", 0.0903, 0.1361, 0.9139], ["Sc", 0.2848, 0.2425, 0.6878], ["O", 0.7671, 0.5924, 0.7891], ["O", 0.7757, 0.9121, 0.7177], ["O", 0.6297, 0.6302, 0.4527], ["Sc", 0.6577, 0.7018, 0.8282], ["O", 0.2762, 0.8194, 0.8718], ["O", 0.4373, 0.0286, 0.5682], ["Sc", 0.4805, 0.4161, 0.819], ["O", 0.2369, 0.7831, 0.4973], ["Sc", 0.0246, 0.2175, 0.6233], ["Sc", 0.2095, 0.9653, 0.7073], ["Sc", 0.6641, 0.5032, 0.7424], ["O", 0.7825, 0.7709, 0.4936], ["O", 0.5076, 0.3185, 0.9605], ["Si", 0.8325, 0.7139, 0.5397], ["Sc", 0.3677, 0.7747, 0.6427], ["Sc", 0.4289, 0.7114, 0.8724], ["O", 0.8521, 0.3313, 0.5716], ["O", 0.8261, 0.5644, 0.5392], ["O", 0.0572, 0.6393, 0.622], ["O", 0.6658, 0.004, 0.6311], ["O", 0.9758, 0.0393, 0.5021], ["Sc", 0.4628, 0.0345, 0.763], ["Sc", 0.0127, 0.9452, 0.5651], ["Sc", 0.7449, 0.219, 0.7017], ["Sc", 0.7348, 0.1429, 0.5959], ["O", 0.7486, 0.9041, 0.9458], ["O", 0.4543, 0.3331, 0.8762], ["Sc", 0.6188, 0.978, 0.8673], ["O", 0.8059, 0.3928, 0.7246], ["O", 0.4505, 0.9867, 0.4839], ["Sc", 0.8372, 0.3402, 0.7963], ["Sc", 0.8182, 0.7507, 0.7418], ["O", 0.0666, 0.9332, 0.8594], ["Sc", 0.6948, 0.7267, 0.93], ["O", 0.6144, 0.1228, 0.9793], ["O", 0.9186, 0.0738, 0.9124], ["O", 0.113, 0.4967, 0.5654], ["O", 0.1442, 0.1258, 0.4556], ["O", 0.9515, 0.7071, 0.6928], ["O", 0.0133, 0.3928, 0.4903], ["Sc", 0.5317, 0.2038, 0.9106], ["Sc", 0.2027, 0.5045, 0.6261], ["O", 0.1599, 0.7925, 0.6769], ["Sc", 0.149, 0.4506, 0.7775], ["O", 0.0405, 0.3987, 0.6411], ["O", 0.4778, 0.743, 0.8101], ["O", 0.2163, 0.024, 0.9409], ["O", 0.9815, 0.4561, 0.8084], ["Sc", 0.6676, 0.6209, 0.6383], ["O", 0.9193, 0.1049, 0.5849], ["O", 0.3691, 0.6536, 0.6936], ["O", 0.0828, 0.5182, 0.7218], ["O", 0.3098, 0.5953, 0.9005], ["O", 0.7286, 0.83, 0.793], ["O", 0.4633, 0.7767, 0.5561], ["Sc", 0.5409, 0.1216, 0.5258], ["Sc", 0.9231, 0.8811, 0.8923], ["Sc", 0.2334, 0.3799, 0.5361], ["O", 0.6758, 0.0292, 0.547], ["O", 0.1074, 0.6124, 0.4664], ["O", 0.1975, 0.953, 0.5678], ["O", 0.743, 0.7568, 0.5793], ["O", 0.5362, 0.4777, 0.5034], ["O", 0.3118, 0.1171, 0.733], ["O", 0.3327, 0.9475, 0.654], ["Sc", 0.3499, 0.8995, 0.5304], ["O", 0.6915, 0.1472, 0.8917], ["Sc", 0.2973, 0.008, 0.8746], ["O", 0.1681, 0.1408, 0.6534], ["Sc", 0.1743, 0.7036, 0.9132], ["Si", 0.8293, 0.1261, 0.8744], ["Sc", 0.938, 0.4886, 0.5879], ["Sc", 0.5207, 0.3422, 0.6203], ["Sc", 0.3011, 0.0704, 0.61], ["O", 0.5908, 0.0386, 0.809], ["O", 0.9877, 0.7392, 0.7822], ["O", 0.6472, 0.3711, 0.7932], ["Sc", 0.1122, 0.6963, 0.7346], ["O", 0.809, 0.9981, 0.8469], ["O", 0.0884, 0.2568, 0.7531], ["O", 0.3023, 0.436, 0.9644], ["O", 0.7329, 0.5665, 0.9541], ["Sc", 0.7451, 0.0053, 0.7761], ["O", 0.7704, 0.2824, 0.4928], ["O", 0.0054, 0.7935, 0.947], ["O", 0.2935, 0.5528, 0.5185], ["O", 0.3089, 0.4282, 0.6873], ["Sc", 0.9326, 0.491, 0.6865], ["O", 0.5118, 0.6829, 0.9522]]}, "definitions": "The barrier for holes is the channel's valence edge less the insulator's, and that for electrons is the insulator's conduction edge less the channel's. By our own rule, the glass's valence edge passes over one filled level for every 20 anions, which in oxides usually puts it 0.2 to 0.7 eV under the highest, and with nitrogen can put it further. Its conduction edge passes over up to as many empty levels that are spread over fewer than ten atoms.", "run_times": ["r²SCAN and HSE06 on the channel's crystal in our DFT code (8 atoms): 120 s on 16 vCPUs (Intel Xeon).", "melt, quench and vibrations of the glass with PET-MAD, 6 runs (107 atoms): 1,843 to 2,151 s each on 4 vCPUs (AMD EPYC).", "r²SCAN relaxation of the glass in our DFT code, 6 runs (107 atoms): 164 to 900 s each on 16 vCPUs (AMD EPYC, Intel Xeon).", "levels of the glass in our DFT code, once with HSE06 and twice with dielectric-dependent PBE0, 6 runs (107 atoms): 231 to 603 s each on 16 vCPUs (AMD EPYC, Intel Xeon).", "melt and quench of the insulator on the channel with PET-MAD, 10 runs (229 atoms): 1,013 to 1,483 s each on 16 vCPUs (AMD EPYC, Intel Xeon).", "r²SCAN relaxation of the stack in our DFT code, 10 runs (229 atoms): 141 to 618 s each on 16 vCPUs (AMD EPYC, Intel Xeon)."]}